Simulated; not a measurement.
{"formula": "Gd2VO4(PO4)", "space_group": "I-4m2", "property": "refractive index and optical absorption", "method": {"name": "r²SCAN by independent particles, moved to HSE06's gap, without excitons, local fields, phonons or spin–orbit coupling", "program": "dft", "known_error": "We have no test on magnets, and in our tests on 54 other crystals with direct gaps over 1.2 eV, it missed the refractive index measured below the gap by 3% on average."}, "notes": ["In a magnet one shift for all transitions is crude, and those within an ion's own shell, which colour many such crystals, are missing. r²SCAN misplaces the f levels of Gd, so the transitions from or to them are unreliable.", "The onsets share the error of HSE06's gap. In our tests on 35 oxides of early transition metals to which it gave over 4 eV, HSE06's gap was always wider than the measured one, mostly an edge of absorption, by 1.0 eV on average.", "The remaining notes are on the crystal's structure and ground state.", "In a wide-gap oxide of Ti, V, Nb, Ta, Mo or W, the gap in r²SCAN is typically 0 to 15% below the measured edge of absorption, by our tests.", "r²SCAN can choose the wrong magnetic order, or give one to a crystal that really has none."], "caution": "The crystal's structure or ground state is in some doubt; see the notes after the results.", "structure": {"cell": {"a": 7.114, "c": 6.219}, "sites": [["Gd", "2a", 0, 0, 0], ["Gd", "2c", 0, 0.5, 0.25], ["V", "2b", 0, 0, 0.5], ["P", "2d", 0, 0.5, 0.75], ["O", "8i", 0.183, 0, 0.6762], ["O", "8i", 0.329, 0, 0.096]], "relaxed_in": "r²SCAN", "starting_structure": "a calculated one, made by putting other elements into a structure from the Materials Project or the Crystallography Open Database and relaxing it with the learned potential PET-OMat"}, "values": {"refractive_index_at_long_wavelengths": 1.91, "electronic_permittivity": 3.65, "refractive_index_at_589_nm": 1.95, "refractive_index_at_589_nm_by_polarisation": {"across c": 1.9, "along c": 2.04}, "birefringence_at_long_wavelengths": 0.13, "birefringence_at_589_nm": 0.14, "abbe_number": 36, "onset_of_direct_absorption_at_1_per_μm_eV": 4.86, "onset_above_band_gap_eV": 0.21, "onset_of_direct_absorption_at_10_per_μm_eV": 5.24, "direct_absorption_at_589_nm_per_μm": 0, "efficiency_of_an_ideal_solar_cell_0.5_μm_thick_by_direct_absorption_percent": 0.0}, "ground_state": {"method": "r²SCAN", "program": "dft", "energy_above_hull_meV_per_atom": 6, "magnetic_order": "ferrimagnetic", "kind_of_order_is_decided_in_this_method": false}, "notes_on_the_results": {"notes": ["Every transition is moved up by 1.24 eV, which makes the least direct gap 4.64 eV, as in HSE06. That is also its band gap.", "The transition across r²SCAN's least direct gap, at Γ, is forbidden or nearly so: its Kane energy 2|p|²/m is under 0.01 eV. The first transition at that point whose mean Kane energy is 1 eV or more lies 0.67 eV higher.", "The polarisations' onsets lie close together: their spread, from where one reaches 1 per μm to where all do, is 0.03 eV.", "Up to 12 eV, the mean ε₂, smoothed by 0.1 eV, has 5 peaks, of which the lowest in energy and the most prominent are 3.1 at 6.2 eV, 3.7 at 8.8 eV, 4.5 at 9.8 eV and 5.1 at 10.5 eV.", "The remaining notes are on the crystal's structure and ground state.", "The magnetic order is undecided, since the lowest states are too close to rank with confidence. Its opposed Gd moments are equal, as in an antiferromagnet, and it counts as ferrimagnetic only because no symmetry relates their sites."]}, "run_times": {"this_property": ["HSE06 single point (12 atoms, 32 k-points, spin-polarised): 25 s on 16 vCPUs (Intel Xeon).", "r²SCAN single point with independent-particle optics (12 atoms, 256 k-points, 115 bands, k·p interpolation between the k-points, spin-polarised): 3.0 min on 4 vCPUs (Intel Xeon).", "r²SCAN single point with independent-particle optics (12 atoms, 256 k-points, 1 k-point for the optics, 48 empty bands, spin-polarised): 2.2 min on 4 vCPUs (Intel Xeon).", "Together these used 27 vCPU-minutes."]}}